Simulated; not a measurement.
{"formula": "MgRuF6", "space_group": "R-3", "property": "band gap and magnetic moments under pressure", "method": {"name": "r²SCAN, from cells of slightly less and more volume with the shape and atoms relaxed, at 0 K", "program": "dft", "known_error": "In our tests of r²SCAN on nine mostly stiff crystals without moments, the gap's dE/d ln V was on average 1.0 eV from the measured one and its dE/dP 7 meV per GPa, though a soft crystal's error per GPa can be many times that, and those tests say nothing of a magnet's slopes."}, "notes": ["The remaining notes are on the crystal's structure and ground state.", "r²SCAN can choose the wrong magnetic order, or give one to a crystal that really has none."], "caution": "Some of these results are doubtful; see the notes after them.", "structure": {"cell": {"a": 5.036, "c": 13.68}, "sites": [["Mg", "3a", 0, 0, 0], ["Ru", "3b", 0, 0, 0.5], ["F", "18f", 0.0075, 0.378, 0.2493]], "relaxed_in": "r²SCAN", "starting_structure": "a calculated one, made by putting other elements into a structure from the Materials Project or the Crystallography Open Database and relaxing it with the learned potential PET-OMat"}, "values": {"gap_slope_with_pressure_meV_per_GPa": 8.9, "gap_slope_with_log_volume_eV": -0.22, "least_direct_gap_slope_with_log_volume_eV": 0.16, "log_moment_slope_with_log_volume": 0.01, "hydrostatic_bulk_modulus_GPa": 24.4}, "ground_state": {"method": "r²SCAN", "program": "dft", "energy_above_hull_meV_per_atom": 0, "band_gap_eV": 0.7, "magnetic_order": "antiferromagnetic", "kind_of_order_is_decided_in_this_method": false}, "notes_on_the_results": {"notes": ["With 2% less and more volume (steps of 0.02 in ln V), and the shape and atoms relaxed, in the same magnetic order, the pressure changes by +0.54 and −0.43 GPa, which is a bulk modulus of 24.4 GPa. Each 1% of volume changes a by 0.52% and c by −0.04%.", "The r²SCAN gap changes by +4 meV when squeezed and by −5 meV when stretched, so dE/d ln V is −0.22 eV and dE/dP is 8.9 meV per GPa.", "The least direct gap changes by −3 meV when squeezed and by +3 meV when stretched, so its dE/d ln V is 0.16 eV and its dE/dP is −6.7 meV per GPa.", "The integral of the spin density's size, which is 0.26 μB per atom, changes by −0.02% when squeezed and by +0.01% when stretched, so d ln m/d ln V is 0.01.", "A slope of under 1 eV in the volume is within the method's error, so even its sign is unsure.", "The remaining notes are on the crystal's structure and ground state.", "The magnetic order is undecided, since the lowest states are too close to rank with confidence.", "A distortion to a lower symmetry strains the crystal by up to 1.0% and shifts atoms by up to 0.03 Å, which is averaged out in the structure that is given.", "Without a U, the gap in r²SCAN of a compound with moments on an open d shell can be several times too narrow.", "The ground state leaves out spin–orbit coupling, which is strong on Ru, and can change or remove the moments, and with them the order and any gap."]}, "run_times": {"this_property": ["r²SCAN relaxation in a fixed cell, 11 runs (16 atoms, 210 k-points, spin-polarised): from 23 s (1 step) to 82 s (6 steps) on 16 vCPUs (AMD EPYC), summing to 9.9 min.", "r²SCAN single point with band energies, 3 runs (16 atoms, 210 k-points, bands at 89 k-points, spin-polarised): 16 to 26 s each on 16 vCPUs (AMD EPYC), summing to 61 s.", "Together these used 2.9 vCPU-hours."]}}